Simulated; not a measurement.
{"formula": "SrCO3", "space_group": "Pnma", "property": "relaxed structure and ground state", "method": {"name": "BEEF-vdW", "program": "VASP 6.6.1", "in_general": "The crystal is relaxed with density functional theory in VASP, a plane-wave PAW code, using BEEF-vdW, a nonlocal van der Waals functional that was trained on molecules, solids and surfaces, with spin. DFT starts from a learned potential's guess (PET-MAD or PET-OMat) where that lies near the starting structure, and from the starting structure too where the guess goes far. A few collinear magnetic orders are tried wherever a moment survives, and the relaxation keeps the starting symmetry unless such an order lowers it. All this is at 0 K, for perfectly ordered crystals, without zero-point energy, spin–orbit coupling or a Hubbard U. VASP gives the energies, forces and stresses, and our own optimiser moves the atoms and the cell, with the stress corrected for the finite cutoff."}, "values": {"volume_Å3_per_atom": 13.71, "density_g_per_cm3": 3.58, "formation_energy_eV_per_atom": -2.335, "band_gap_eV": 4.68, "least_direct_gap_eV": 4.68, "magnetic_order": "none"}, "structure": {"cell": {"a": 6.22, "b": 5.19, "c": 8.494}, "sites": [["Sr", "4c", 0.2432, 0.25, 0.0838], ["C", "4c", 0.0829, 0.25, 0.7402], ["O", "4c", 0.0924, 0.25, 0.5881], ["O", "8d", 0.0836, 0.0338, 0.817]], "relaxed_in": "BEEF-vdW", "starting_structure": "a measured one from the Crystallography Open Database", "before_relaxation": {"space_group": "Pnma", "cell": {"a": 6.02, "b": 5.093, "c": 8.376}, "sites": [["Sr", "4c", 0.2417, 0.25, 0.0841], ["C", "4c", 0.08, 0.25, 0.742], ["O", "4c", 0.095, 0.25, 0.587], ["O", "8d", 0.088, 0.031, 0.819]]}}, "measured": ["Measured at an unlisted temperature: a = 6.020 Å, b = 5.093 Å and c = 8.376 Å (Pannhorst and Löhn, Zeitschrift für Kristallographie 131, 455, 1970; COD 9008198). The relaxed volume is 6.8% larger. In the measured cell, the relaxed fractional coordinates put every atom within 0.04 Å of its measured place."], "notes_on_the_results": {"notes": ["Relaxed SrCO₃: space group Pnma, 20 atoms in the primitive cell, 13.71 Å³ per atom, 3.58 g/cm³", "Neighbours: Sr has 9 O at 2.62 to 2.79 Å. C has 3 O (1 at 1.29 and 2 at 1.30 Å). O1 has 1 C at 1.29 Å and 3 Sr (1 at 2.62 and 2 at 2.79 Å). O2 has 1 C at 1.30 Å and 3 Sr (1 at 2.65, 1 at 2.69 and 1 at 2.72 Å). The shortest Sr–C distance is 3.08 Å.", "Formation energy: −2.335 eV per atom, from fcc Sr (space group Fm-3m), graphite (space group P6_3/mmc) and O₂ molecules.", "Magnetism: no moments survive from a start with parallel spins.", "Band gap (BEEF-vdW): 4.68 eV, direct, at Γ. The valence bands are as high at a point near k = (0.4, 0, 0), to within 0.01 eV. Here k is in the reciprocal axes of the conventional cell."]}, "run_times": {"this_calculation": ["VASP, BEEF-vdW single point, 2 runs (20 atoms): 96 s (24 k-points, spin-polarised, light settings) and 1.8 min (72 k-points) on 32 vCPUs (AMD EPYC).", "The learned potential PET-OMat, finite-difference Hessian to precondition DFT's relaxation (20 atoms): 17 s on 4 vCPUs (Intel Xeon).", "VASP, BEEF-vdW relaxation (20 atoms, 24 k-points, 4 steps): 2.9 min on 32 vCPUs (AMD EPYC).", "VASP, BEEF-vdW single point with band energies (20 atoms, 36 k-points, bands at 83 k-points): 3.2 min on 32 vCPUs (AMD EPYC).", "Together these used 5.1 vCPU-hours."]}}